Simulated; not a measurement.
{"formula": "Y2Sc3Rh2", "space_group": "C2/m", "property": "orbital make-up of the electronic states", "method": {"name": "r²SCAN, with Löwdin's projections of the states", "program": "our DFT code", "known_error": "In our tests on 61 crystals, our DFT code and VASP agreed within 0.05 eV on a centre and 1 point on a share nine times in ten, but another choice of orbitals often changes a share by 10 to 60% of itself, and typically moves a centre by 0.1 eV, or by 0.3 for an early metal's d and 0.7 for a metal's p."}, "notes": ["Our DFT code projects the states on free atoms' orbitals, made orthogonal by Löwdin's method, and our own script averages over energy, so counts and shares are approximate.", "A shell's centre is the mean energy of the middle 80% of its filled states, over all its element's atoms, and its marks are the means around their 10% and 90% points. Its count includes its share of the bonds, so a formally empty shell has one too.", "Energies are from the Fermi level, and states are counted down to −12 eV, or −17 for Y 4d and Sc 3d. A shell may have gaps between its marks, so its centre is a mean and needn't be a level. Weight in a distant band can pull a mark far out, and the centre too.", "Densities of states are of both spins, and are converged to about 5%, except beside narrow peaks and in dips. Those at the Fermi level are averaged over about 0.1 eV, so beside a steep edge they take in its tail.", "The rest of the states lies in shells that aren't named, such as most elements' outer s, or in no orbital, as between the atoms. Most metals' empty p shells aren't projected on, so their neighbours' counts and shares take in part of that weight.", "The d shells of Y and Sc are wide enough to take in part of the neighbours' states, so their weight in the filled states and at the Fermi level can be too high."], "caution": "The crystal's structure or ground state is in some doubt; see the notes after the results.", "values": {"filled_shells": {"Y 4d": {"electrons_per_atom": 2.1, "centre_eV": -1.62, "lower_mark_eV": -3.4, "upper_mark_eV": -0.2}, "Sc 3d": {"electrons_per_atom": 1.7, "centre_eV": -1.75, "lower_mark_eV": -3.4, "upper_mark_eV": -0.2}, "Rh 4d": {"electrons_per_atom": 8.5, "centre_eV": -2.84, "lower_mark_eV": -3.5, "upper_mark_eV": -2.0}}, "states_at_the_fermi_level_per_eV_per_atom": 0.97, "mean_states_per_eV_per_atom_in_ranges_from_the_fermi_level": {"−1.5 to 0 eV": 0.69, "−0.3 to 0 eV": 0.93, "0 to 0.3 eV": 1.08, "0 to 1.5 eV": 1.16}, "shares_at_the_fermi_level_percent": {"Sc 3d": 43, "Y 4d": 33, "Rh 4d": 6, "the rest": 18}, "states_at_the_fermi_level_per_eV_per_atom_of_its_element": {"Y 4d": 1.13, "Sc 3d": 0.97, "Rh 4d": 0.21}}, "structure": {"cell": {"a": 11.548, "b": 3.687, "c": 8.504, "beta": 117.33}, "sites": [["Y", "4i", 0.343, 0, 0.2025], ["Sc", "2a", 0, 0, 0], ["Sc", "4i", 0.1226, 0, 0.4334], ["Rh", "4i", 0.3364, 0, 0.7633]], "relaxed_in": "r²SCAN", "starting_structure": "a calculated one from the Alexandria database"}, "ground_state": {"method": "r²SCAN", "program": "our DFT code", "energy_above_hull_meV_per_atom": 27, "magnetic_order": "ferromagnetic", "kind_of_order_is_decided_in_this_method": false}, "notes_on_the_results": {"notes": ["Within 1.5 eV of the Fermi level the density of states, per eV and atom and averaged over about 0.1 eV, is highest (1.31) at the upper end of that range. Within 1.5 eV of the Fermi level it is lowest (0.48) at −0.70 eV.", "The remaining notes are on the crystal's structure and ground state.", "The magnetic order is undecided, since a rougher run with opposed spins, which are slight within the atomic spheres, ended near or below parallel spins and wasn't followed up. DFT often gives a metal weak moments that the real one lacks, so this one's may not be real."]}, "run_times": {"this_property": ["Our DFT code, r²SCAN single point with density of states (7 atoms, 11×11×11 k-mesh, 20×20×20 k-mesh for the density of states, spin-polarised): 4.0 min on 16 vCPUs (AMD EPYC)."]}}